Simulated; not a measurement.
{"material": "amorphous Ti₃₅Te₆₅ oxide", "nominal_atomic_percent": {"O": 66.67, "Te": 21.67, "Ti": 11.67}, "how_its_cells_were_made": "The learned potential PET-MAD-S 1.6 cooled 6 melts of about 102 atoms (starting temperature 3000 to 3800 K) at 65 to 84 K/ps, with its pressure corrected to DFT's, to 45% of their starting temperature, and then to 300 K in a few ps. VASP, in r²SCAN+rVV10 without spin, then relaxed each glass's atoms and volume at 0 K. Springs kept the hot anions from pairing. So fast a quench leaves more disorder than a real glass has, and the composition may really crystallise or unmix.", "cell": "Number 4 of 6. One cell's values scatter about the glass's.", "atoms_in_the_cell": {"O": 66, "Te": 22, "Ti": 11}, "structure": {"method": "A learned potential's quench, last relaxed in r²SCAN+rVV10 by our DFT code.", "cubic_cell_side_angstrom": 11.303, "positions_angstrom": {"O": [[2.57, 9.2, 1.77], [2.02, 10.48, 4.09], [1.67, 4.3, 5.28], [1.99, 1.86, 9.66], [6.97, 7.77, 7.94], [10.69, 0.48, 9.16], [4.38, 9.07, 3.84], [11.29, 5.94, 8.48], [6.03, 7.38, 10.5], [11.09, 6.03, 5.37], [7.36, 3.98, 7.02], [1.67, 3.91, 8.05], [3.86, 0.53, 7.26], [0.2, 0.44, 2.52], [4.43, 9.89, 9.64], [2.19, 4.68, 11.14], [10.5, 6.49, 2.21], [10.63, 1.92, 4.89], [6.45, 7.73, 4.88], [4.57, 1.51, 3.26], [8.6, 9.72, 7.39], [1.9, 1.76, 4.0], [3.7, 7.19, 0.19], [5.23, 9.69, 0.79], [6.51, 0.9, 6.52], [10.69, 2.97, 9.49], [8.4, 1.64, 8.4], [8.04, 9.59, 1.12], [3.66, 6.23, 4.59], [0.29, 8.61, 5.88], [8.73, 4.15, 4.55], [10.73, 3.92, 6.61], [2.91, 8.97, 6.45], [4.17, 7.49, 8.55], [7.12, 9.65, 9.8], [8.9, 7.48, 5.98], [7.26, 5.47, 0.47], [10.08, 5.28, 11.06], [9.73, 9.56, 10.31], [7.42, 0.79, 10.55], [1.95, 10.75, 8.64], [4.52, 4.72, 1.34], [2.64, 2.79, 1.63], [2.1, 8.67, 10.3], [6.61, 0.47, 1.79], [2.87, 11.14, 11.22], [0.94, 6.84, 0.3], [8.44, 3.17, 10.79], [8.26, 7.65, 2.86], [2.28, 6.45, 7.02], [4.75, 4.98, 10.14], [0.78, 11.28, 6.27], [4.92, 5.09, 7.21], [0.09, 9.18, 8.39], [5.66, 9.6, 7.03], [10.5, 9.31, 1.85], [5.63, 7.04, 2.19], [9.07, 7.12, 9.41], [1.75, 5.68, 2.75], [5.78, 2.8, 8.94], [7.52, 10.1, 5.05], [6.92, 3.12, 1.83], [10.07, 10.73, 4.45], [9.95, 0.78, 0.38], [6.07, 3.21, 4.52], [7.92, 1.24, 4.01]], "Te": [[3.43, 0.37, 9.39], [3.72, 3.6, 0.05], [2.95, 4.67, 3.91], [0.71, 2.25, 8.3], [10.66, 3.85, 4.74], [2.54, 8.76, 3.59], [3.93, 7.26, 6.67], [9.67, 5.35, 9.22], [2.35, 6.78, 10.22], [8.35, 4.11, 1.09], [0.21, 10.23, 9.98], [6.99, 4.61, 5.29], [6.1, 4.71, 8.59], [0.44, 5.31, 1.31], [8.64, 0.28, 5.49], [6.65, 1.08, 8.72], [9.26, 7.91, 1.26], [10.36, 7.67, 4.83], [9.79, 11.15, 2.09], [5.02, 11.08, 6.03], [6.3, 8.51, 3.17], [2.87, 1.11, 2.51]], "Ti": [[3.49, 9.41, 0.18], [6.43, 1.82, 3.03], [8.62, 8.88, 8.99], [5.67, 8.52, 9.16], [9.37, 1.6, 10.11], [7.39, 8.61, 6.33], [5.44, 6.23, 0.52], [0.53, 0.5, 4.53], [1.27, 9.71, 7.01], [6.77, 10.61, 0.38], [0.96, 5.21, 6.99]]}}, "density": {"method": "The volume that VASP's r²SCAN+rVV10 gave after the learned potential's quench.", "known_error": "It was 4% from the measured density (root mean square) in 45 oxide glasses and dense films.", "g_per_cm3": 5.05}, "thermal_conductivity": {"method": "Calculated by the harmonic theory of Allen and Feldman, in r²SCAN+rVV10 without spin, by our plane-wave PAW DFT code. That relaxed the cell's atoms again at its volume, to 0.003 eV/Å, and found its force constants by perturbation theory, at 500 eV and Γ. They were interpolated to 4×4×4 wavevectors, with the long-ranged forces of the Born charges. A mode's diffusivity sums its couplings to the others by the heat flux, and we gave that sum's delta function a Gaussian's standard deviation of 1 meV, which is four spacings of the lower half of the modes. The modes have Bose–Einstein statistics, and the structure is frozen at every temperature. Anharmonicity, the long free paths of sound waves, any electrons' heat and a film's interfaces are left out.", "known_error": "It usually reads low, and it failed its check on films. For about 55 bulk oxide glasses at room temperature, it gave a median 0.8 of the measured value, and 0.65 to 1.1 for eight in ten. About a quarter of those were measured as diffusivities, which we multiplied by our own heat capacities. For 19 oxide and nitride films the median was 0.8 too, but that range was 0.5 to 1.6, and it predicted the changes between one laboratory's films no better than assuming none. In–Zn and In–Ga–Zn oxides read 0.45 to 0.75, and no oxide of Hf or Zr could be checked. Other temperatures are nearly unchecked, and the cold values can be much lower still, as Si₃N₄'s was at 100 K.", "at_300_k_w_per_m_k": 0.658, "along_x_y_and_z_at_300_k_w_per_m_k": [0.659, 0.647, 0.668], "by_temperature_w_per_m_k": {"100 K": 0.352, "150 K": 0.47, "200 K": 0.554, "250 K": 0.615, "300 K": 0.658, "400 K": 0.714, "500 K": 0.745, "600 K": 0.764}}, "dielectric_response": {"method": "Perturbation theory in r²SCAN+rVV10 by our DFT code, on a shifted 2×2×2 mesh, with the ions' part from the harmonic modes at Γ. One soft mode can dominate that part in a cell.", "known_error": "These weren't themselves checked against measurements. In 356 oxide cells both constants were a median 2% above those of a method in VASP, whose static constant erred by about 25% against measured oxides. That one was 1.6 to 1.8 times too high for five of nine films with much La or Zr, and only 0.4 to 0.6 of the four highest measured constants, those of Nb₂O₅, SrTa₂O₆, LaLuO₃ and a bismuth borate.", "electronic_dielectric_constant": 4.91, "static_dielectric_constant": 24.8, "mean_born_charges_e": {"O": -2.44, "Te": 4.55, "Ti": 5.55}}, "run_times": ["r²SCAN+rVV10 relaxation, perturbation theory with a field and Allen–Feldman sums in our DFT code (99 atoms): 625 s on 16 vCPUs (AMD EPYC)."]}